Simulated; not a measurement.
{"formula": "CsTlCdBr4", "space_group": "P2_1/m", "property": "refractive index and optical absorption", "method": {"name": "r²SCAN with spin–orbit coupling, by independent particles, with the shift that would give HSE06's gap without the coupling, and without excitons, local fields or phonons", "program": "dft", "known_error": "In our tests it missed 15 measured gaps of compounds of Tl, Pb or Bi by 0.4 eV on average, mostly too low, and eight refractive indices were 4% too high."}, "notes": ["Each transition is smeared by 0.1 eV, which limits how well an onset is placed.", "In our tests on five halides of Tl or Pb, HSE06's gap with the coupling was 0.4 to 1.0 eV narrower than the measured one.", "The remaining notes are on the crystal's structure and ground state.", "Without spin–orbit coupling, the gap in r²SCAN+rVV10 of a halide of Tl or Pb is typically about 10% too narrow.", "With spin–orbit coupling a gap in r²SCAN+rVV10 is usually too narrow, so it needn't be nearer the real one than the gap without."], "caution": "The crystal's structure or ground state is in some doubt; see the notes after the results.", "values": {"refractive_index_at_long_wavelengths": 1.92, "electronic_permittivity": 3.68, "refractive_index_at_589_nm": 1.98, "refractive_index_at_589_nm_by_polarisation": {"along b": 1.94, "nearly perpendicular to the bc plane": 1.97, "at 5° from c": 2.03}, "birefringence_at_long_wavelengths": 0.077, "birefringence_at_589_nm": 0.087, "abbe_number": 20, "onset_of_direct_absorption_at_1_per_μm_eV": 4.24, "onset_above_band_gap_eV": 0.19, "onset_of_direct_absorption_at_10_per_μm_eV": 4.45, "direct_absorption_at_589_nm_per_μm": 0, "efficiency_of_an_ideal_solar_cell_0.5_μm_thick_by_direct_absorption_percent": 0.0}, "structure": {"cell": {"a": 6.656, "b": 7.665, "c": 10.695, "beta": 114.09}, "sites": [["Cs", "2e", 0.2037, 0.25, 0.4194], ["Tl", "2e", 0.3288, 0.25, 0.979], ["Cd", "2e", 0.6923, 0.25, 0.7986], ["Br", "2e", 0.8812, 0.25, 0.6325], ["Br", "2e", 0.9091, 0.25, 0.0623], ["Br", "4f", 0.5676, 0.0194, 0.2591]], "relaxed_in": "r²SCAN+rVV10", "starting_structure": "a calculated one from the Alexandria database"}, "ground_state": {"method": "r²SCAN+rVV10", "program": "dft", "energy_above_hull_meV_per_atom": 44, "magnetic_order": "none"}, "notes_on_the_results": {"notes": ["Every transition is moved up by 0.51 eV, which without the coupling would make the least direct gap 4.40 eV, as in HSE06. The coupling narrows r²SCAN's least direct gap by 0.36 eV, to 3.54 eV, which the shift makes 4.05 eV. The band gap is taken as 4.05 eV too, since the change in r²SCAN's would leave the one in HSE06 at 4.06 eV, above that direct gap.", "Some polarisation reaches 1 per μm at 4.16 eV, and at 4.32 eV all of them do, a spread of 0.17 eV. The first polarisation lies at 3° from a and the last nearly perpendicular to the ab plane, 84° apart.", "Up to 11 eV, the mean ε₂, smoothed by 0.1 eV, has peaks of 3.8 at 5.4 eV and 4.2 at 6.9 eV.", "Without the coupling, by the same functional and shift, absorption would reach 1 per μm at 4.49 eV, which is 0.09 eV above its band gap of 4.40 eV; the spread between polarisations would be 0.17 eV; the index at 589 nm would be 1.96; the Abbe number would be 22.5; a film's efficiency would be 0.0%.", "The remaining notes are on the crystal's structure and ground state.", "The crystal's relaxation moved far from the starting structure."]}, "run_times": {"this_property": ["r²SCAN single point (14 atoms, 24 k-points): 22 s on 4 vCPUs (Intel Xeon).", "r²SCAN single point (14 atoms, 80 k-points): 17 s on 16 vCPUs (Intel Xeon).", "r²SCAN single point with band energies, 2 runs (14 atoms, 24 k-points): 7 s (bands at 54 k-points) and 13 s (bands at 32 k-points) on 16 vCPUs.", "r²SCAN single point with band energies, 2 runs (14 atoms, 24 k-points): 28 s (bands at 20 k-points) and 32 s (bands at 10 k-points) on 4 vCPUs (Intel Xeon).", "HSE06 single point with band energies (14 atoms, 12 k-points, bands at 7 k-points): 34 s on 16 vCPUs (Intel Xeon).", "r²SCAN+SOC single point with band energies (14 atoms, 24 k-points, with a search for the band edges over many further k-points): 34 s on 16 vCPUs (Intel Xeon).", "r²SCAN+SOC single point with independent-particle optics (14 atoms, 60 k-points, 480-point k-mesh for the optics, 310 bands): 20 min on 16 vCPUs (Intel Xeon).", "r²SCAN single point with independent-particle optics (14 atoms, 60 k-points, 480-point k-mesh for the optics, 155 bands): 2.2 min on 16 vCPUs (Intel Xeon).", "r²SCAN single point with independent-particle optics (14 atoms, 36 k-points, 155 bands, k·p interpolation between the k-points): 1.8 min on 4 vCPUs (Intel Xeon).", "Together these used 6.5 vCPU-hours."]}}